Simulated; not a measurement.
{"formula": "Na3RhH6", "space_group": "Pnma", "property": "electronic permittivity and Born charges", "method": {"name": "HSE06 perturbation theory, with the ions held, on the structure from r²SCAN", "program": "dft", "known_error": "In our tests of HSE06 on 19 crystals without moments, the electronic permittivity was typically 2% from the measured one, and at worst 35% too low."}, "notes": ["The indices and the reflectance, at normal incidence, hold well below the gap and above the vibrations, and the polarisability is by Clausius and Mossotti's relation. A single permittivity is a mean over directions, and the single index and the reflectance follow from the mean electronic permittivity. The principal indices are listed lowest first, and the birefringence is their spread.", "Tensors have x along a and y in the plane of a and b, and a Born tensor is that of the atom at its site's listed position, with a row for each direction of the field. An element's sites are numbered in the structure's order.", "The structure's stability wasn't tested in HSE06.", "The remaining notes are on the crystal's structure and ground state.", "The gap in r²SCAN is typically 20 to 30% too narrow, by our tests."], "values": {"electronic_permittivity": 3.16, "refractive_index": 1.78, "principal_refractive_indices": [1.758, 1.777, 1.796], "birefringence": 0.038, "reflectance_below_the_gap": 0.078, "electronic_polarisability_Å3_per_formula_unit": 11.5, "electronic_permittivity_tensor": [[3.16, 0, 0], [0, 3.23, 0], [0, 0, 3.09]], "born_charges_e": [{"site": "Na1", "mean": 1.08, "tensor": [[1.3, 0, 0.01], [0, 0.85, 0], [0.06, 0, 1.11]]}, {"site": "Na2", "mean": 1.02, "tensor": [[0.72, 0, 0.1], [0, 1.23, 0], [0.17, 0, 1.13]]}, {"site": "Na3", "mean": 1.01, "tensor": [[1.06, 0, 0.08], [0, 1.09, 0], [0.09, 0, 0.88]]}, {"site": "Rh", "mean": -0.76, "tensor": [[-0.68, 0, 0], [0, -0.71, 0], [-0.05, 0, -0.88]]}, {"site": "H1", "mean": -0.37, "tensor": [[-0.33, 0, 0.59], [0, 0.02, 0], [0.53, 0, -0.8]]}, {"site": "H2", "mean": -0.39, "tensor": [[-0.31, 0, 0.57], [0, 0.05, 0], [0.54, 0, -0.91]]}, {"site": "H3", "mean": -0.38, "tensor": [[-0.43, -0.49, -0.27], [-0.54, -0.59, -0.33], [-0.24, -0.25, -0.12]]}, {"site": "H4", "mean": -0.42, "tensor": [[-0.44, -0.5, 0.27], [-0.59, -0.68, 0.36], [0.26, 0.3, -0.14]]}]}, "structure": {"cell": {"a": 9.262, "b": 5.199, "c": 9.531}, "sites": [["Na", "4c", 0.0448, 0.25, 0.1272], ["Na", "4c", 0.2183, 0.25, 0.7505], ["Na", "4c", 0.397, 0.25, 0.0326], ["Rh", "4c", 0.2215, 0.25, 0.3996], ["H", "4c", 0.1263, 0.25, 0.545], ["H", "4c", 0.3118, 0.25, 0.25], ["H", "8d", 0.1093, 0.0308, 0.3372], ["H", "8d", 0.1694, 0.5225, 0.9635]], "relaxed_in": "r²SCAN", "starting_structure": "a calculated one from the Materials Project"}, "ground_state": {"method": "r²SCAN", "program": "dft", "energy_above_hull_meV_per_atom": 0, "magnetic_order": "none"}, "run_times": {"this_property": ["HSE06 single point (40 atoms, 8 k-points): 20 s on 16 vCPUs (AMD EPYC).", "HSE06 DFPT permittivity and Born charges with their ground state (40 atoms, 8 k-points, further k-points of its own for the field's response): 1.7 min on 16 vCPUs (AMD EPYC).", "Together these used 33 vCPU-minutes."]}}